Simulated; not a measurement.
{"material": "amorphous SiO₂/largely crystalline HfO₂ with an oxide layer of 75% Dy and 25% Na", "family": "dipole layers between amorphous silica and largely crystalline hafnia", "design": {"dopant": "Na", "codopant": "Dy", "share": 75}, "added_cations_1e14_per_cm2": {"Dy": 5.44, "Na": 1.81}, "method": "Learned potentials made this structure. NEP89 quenched the two films, and PET-MAD relaxed them, and then, with every mass set to 25 u, melted the middle of the stack at 5000 K, held it at 3200 K for 4.5 ps, cooled it to 1400 K in 9 ps and then to 100 K, and relaxed it. r²SCAN in our DFT code at 500 eV (PAW, Γ point, dipole correction) then relaxed it for up to 12 steps, towards 0.12 eV/Å. Atoms tagged 0 stayed where the potentials put them, and those tagged 2 moved as one body. The undoped stacks' and crystalline oxides' values were calculated beforehand in our DFT code, with the same PAW files. A threshold shift is the vacuum step of a blank, which is the same stack with a layer of HfO₂, less this stack's. The learned potential is poor for open 4f shells, so it melted Y in place of Dy, and only the DFT relaxation tells the two apart. There Dy is trivalent, with its 4f electrons held in the core, so their levels are left out of the gap.", "check_against_measurements": "This method missed its check: for six elements, differences between mean shifts were 0.32 V off, where 0.25 was allowed and predicting no change gives 0.44. That supports a large change's direction, and not its size. The other quantities are unchecked. Measured with Dy alone, in other stacks: about −0.25 V from a 1 nm cap, of which an unknown share reached the interface (Van Elshocht et al., Journal of Vacuum Science and Technology B 27, 209, 2009). No measured shift was compared for Na.", "limits": "There is no silicon channel, gate metal or fixed charge, and the layer was put at the interface by hand. The potentials have no explicit long-range electrostatics. PET-MAD's energies favour large dipoles more than r²SCAN's do, so it probably exaggerates differences between layers. The slab's free faces can set its gap. The melt's height is fixed by an assumed volume for each oxide, which the added thickness mostly repeats.", "note": "This is one small glass. Its step scatters from glass to glass by 0.6 to 1.2 V, depending on the layer, so only the mean of many is a prediction. A state's shares are as our DFT code divides it among the atoms, and another division would give other shares.", "caution": "Some of these results are doubtful; see the notes after them.", "zero_of_the_shifts": "The blank only adds HfO₂ to HfO₂, which should shift nothing, yet its vacuum step lies 0.26 ± 0.05 V from that of the stack with no layer, for an unknown cause. So the zero of these shifts is unsure by about that much, and those from the blank were mostly more negative than the measured ones.", "threshold_shift_of_all_cells_V": {"mean": -0.84, "standard_error": 0.089, "cells": 127, "mean_from_the_stack_with_no_layer": -0.579}, "r2SCAN": {"vacuum_step_hafnia_less_silica_eV": 0.977, "slab_gap_eV": 3.042, "highest_filled_state_shares": {"Si": 0.01, "O": 0.95, "Hf": 0.01, "Na": 0.0, "Dy": 0.02}, "lowest_empty_state_shares": {"Si": 0.24, "O": 0.65, "Hf": 0.0, "Na": 0.11, "Dy": 0.0}, "threshold_shift_V": -1.939, "largest_force_left_eV_per_angstrom": 0.101, "dopants": {"Dy": {"effective_coordination_number": 5.18, "oxygen_bond_angstrom": 2.243, "share_of_its_oxygens_on_Si": 0.41, "share_of_its_oxygens_on_Hf": 0.5}, "Na": {"effective_coordination_number": 4.28, "oxygen_bond_angstrom": 2.389, "share_of_its_oxygens_on_Si": 0.8, "share_of_its_oxygens_on_Hf": 0.1}}, "Si_O_Si_bridges": 42, "oxygens_on_one_Si": 12, "O_O_bonds": 0}, "structure_from_the_learned_potentials": {"cell_angstrom": [10.5, 10.5, 29.0], "elements": "Si O Si O O Si Si O Si O O O O Si O Si O O O O Si O Si O O Si Si Si O O O O Si O O Si O O O Si O O O Si O Si O O O O O O O Si Si O O O O O O O Si Si Si O Si O O Si O O Hf Hf Hf Hf Hf O O O Hf Hf O Hf Hf O O O O O O Hf O O O O O O Hf Hf O Hf O O O O O O Hf O O O Hf O Hf O Hf Hf O O O O O Hf O Hf O O O O O Hf Hf O Hf Hf O O O O O O O O O Na O Dy O O Dy O Dy Na O O O Dy O Dy Dy O", "tags": "111100101001000000000101111000010101001010100010101100110001111111110011222122222111221121121212111112121112121222121121221212121221122121112122111111111111111111", "positions_angstrom": [[6.836, 4.692, 9.115], [2.629, 4.01, 10.063], [1.207, 3.422, 9.537], [2.732, 9.888, 9.742], [0.617, 8.298, 5.794], [5.634, 7.336, 8.475], [4.126, 3.502, 10.451], [6.863, 6.361, 8.925], [9.443, 9.615, 10.689], [8.092, 10.269, 7.871], [0.619, 5.64, 5.93], [4.76, 7.99, 9.652], [3.835, 1.949, 5.304], [0.667, 4.243, 6.76], [4.625, 6.351, 7.649], [8.202, 0.136, 6.276], [4.425, 3.103, 7.546], [7.179, 9.641, 5.464], [0.771, 4.534, 8.359], [8.822, 2.155, 8.505], [4.677, 1.736, 8.384], [5.368, 4.31, 9.698], [8.435, 2.931, 7.138], [1.341, 6.698, 10.635], [8.934, 0.664, 15.516], [2.098, 6.922, 12.074], [5.658, 10.109, 16.422], [1.352, 7.004, 6.39], [7.817, 1.752, 6.153], [5.42, 7.312, 5.303], [9.778, 3.491, 6.438], [0.303, 0.005, 10.541], [3.579, 0.453, 5.947], [4.575, 4.614, 14.438], [2.006, 3.444, 6.328], [3.892, 9.039, 10.632], [9.753, 10.49, 5.796], [1.272, 7.04, 8.024], [3.099, 8.151, 11.744], [5.799, 8.831, 5.869], [5.004, 9.856, 11.41], [2.869, 7.014, 5.842], [0.036, 8.548, 15.33], [7.788, 0.97, 8.919], [6.238, 1.427, 8.708], [0.658, 9.84, 6.292], [7.882, 4.238, 10.249], [2.009, 0.063, 5.737], [9.632, 5.958, 9.482], [0.725, 9.852, 7.901], [8.212, 0.169, 10.258], [4.145, 10.281, 16.993], [3.978, 0.544, 7.525], [3.627, 3.347, 6.15], [9.353, 4.85, 10.687], [1.394, 1.822, 9.068], [5.976, 8.555, 7.462], [4.214, 4.76, 5.551], [7.401, 4.099, 7.661], [7.492, 2.941, 14.797], [8.869, 8.956, 12.021], [4.126, 1.982, 9.872], [3.489, 4.272, 13.279], [0.361, 7.034, 9.424], [7.616, 1.339, 14.86], [4.344, 3.553, 12.04], [1.35, 0.156, 9.295], [9.155, 5.48, 12.12], [4.566, 9.791, 5.386], [4.319, 6.324, 6.046], [7.276, 0.652, 13.474], [9.901, 8.383, 9.625], [6.899, 4.532, 22.166], [9.487, 2.779, 23.264], [4.236, 9.782, 23.257], [2.529, 4.479, 18.061], [9.489, 9.779, 23.262], [8.34, 1.033, 23.69], [5.49, 6.28, 21.681], [2.768, 6.281, 21.876], [1.653, 4.532, 22.168], [5.594, 6.388, 19.482], [3.975, 5.682, 18.596], [0.251, 2.694, 19.61], [9.486, 6.278, 23.263], [5.53, 4.535, 23.64], [6.347, 6.945, 17.694], [1.472, 4.516, 19.93], [0.28, 8.034, 23.63], [2.993, 5.667, 12.574], [4.433, 8.19, 19.505], [1.653, 8.033, 22.16], [7.32, 3.368, 17.579], [8.338, 4.532, 23.692], [5.791, 9.092, 15.188], [0.279, 4.528, 23.638], [6.522, 9.653, 17.771], [9.2, 1.608, 19.242], [10.458, 10.185, 16.285], [1.282, 2.941, 15.517], [1.484, 9.788, 17.907], [6.902, 8.027, 22.162], [1.46, 8.065, 20.0], [2.766, 2.784, 21.88], [1.288, 0.925, 19.988], [2.08, 4.652, 16.131], [3.325, 7.297, 16.068], [0.241, 2.774, 21.682], [7.619, 2.879, 19.419], [8.02, 6.278, 21.87], [6.823, 5.221, 15.701], [5.487, 2.79, 21.681], [6.903, 1.032, 22.162], [2.766, 9.783, 21.869], [0.217, 9.584, 19.558], [5.529, 1.034, 23.629], [5.441, 9.981, 19.589], [2.798, 1.051, 17.91], [8.34, 8.025, 23.69], [9.378, 4.239, 19.554], [8.015, 2.784, 21.875], [3.089, 8.036, 23.687], [6.705, 1.098, 20.033], [4.236, 2.784, 23.266], [3.818, 2.842, 17.391], [1.65, 1.032, 22.162], [6.873, 8.08, 20.016], [3.089, 1.03, 23.688], [9.394, 9.539, 17.907], [0.238, 9.783, 21.676], [5.53, 8.033, 23.633], [7.997, 8.047, 18.314], [8.61, 4.761, 16.394], [3.089, 4.535, 23.697], [4.238, 6.283, 23.266], [10.38, 6.096, 19.472], [5.489, 9.778, 21.674], [6.95, 7.284, 13.61], [6.665, 4.652, 20.034], [3.904, 0.646, 19.467], [0.245, 6.277, 21.683], [1.244, 6.256, 17.957], [0.28, 1.027, 23.636], [8.012, 9.779, 21.88], [2.248, 3.352, 13.772], [7.082, 4.568, 13.196], [1.546, 0.995, 15.945], [1.297, 6.69, 15.436], [9.974, 3.35, 15.936], [8.956, 6.246, 17.88], [9.195, 7.195, 13.466], [1.37, 2.695, 17.924], [2.861, 7.924, 18.121], [8.431, 7.881, 8.034], [1.028, 7.174, 13.229], [6.255, 1.065, 15.913], [0.004, 3.673, 10.6], [5.666, 3.344, 16.069], [9.444, 7.892, 19.791], [6.533, 9.328, 12.861], [5.465, 6.86, 15.361], [9.657, 5.908, 15.156]]}, "structure_after_r2SCAN": {"cell_angstrom": [10.5, 10.5, 29.0], "elements": "Si O Si O O Si Si O Si O O O O Si O Si O O O O Si O Si O O Si Si Si O O O O Si O O Si O O O Si O O O Si O Si O O O O O O O Si Si O O O O O O O Si Si Si O Si O O Si O O Hf Hf Hf Hf Hf O O O Hf Hf O Hf Hf O O O O O O Hf O O O O O O Hf Hf O Hf O O O O O O Hf O O O Hf O Hf O Hf Hf O O O O O Hf O Hf O O O O O Hf Hf O Hf Hf O O O O O O O O O Na O Dy O O Dy O Dy Na O O O Dy O Dy Dy O", "tags": "111100101001000000000101111000010101001010100010101100110001111111110011222122222111221121121212111112121112121222121121221212121221122121112122111111111111111111", "positions_angstrom": [[6.868, 4.701, 9.117], [2.662, 4.04, 10.036], [1.239, 3.449, 9.533], [2.819, 9.996, 9.623], [0.617, 8.298, 5.794], [5.634, 7.336, 8.475], [4.162, 3.546, 10.44], [6.863, 6.361, 8.925], [9.548, 9.71, 10.68], [8.092, 10.269, 7.871], [0.619, 5.64, 5.93], [4.759, 8.008, 9.638], [3.835, 1.949, 5.304], [0.667, 4.243, 6.76], [4.625, 6.351, 7.649], [8.202, 0.136, 6.276], [4.425, 3.103, 7.546], [7.179, 9.641, 5.464], [0.771, 4.534, 8.359], [8.822, 2.155, 8.505], [4.677, 1.736, 8.384], [5.401, 4.314, 9.65], [8.435, 2.931, 7.138], [1.484, 6.852, 10.577], [9.349, 1.414, 15.058], [2.275, 7.162, 11.978], [6.008, 10.769, 16.133], [1.352, 7.004, 6.39], [7.817, 1.752, 6.153], [5.42, 7.312, 5.303], [9.778, 3.491, 6.438], [0.387, 0.098, 10.493], [3.579, 0.453, 5.947], [4.884, 5.04, 14.23], [2.006, 3.444, 6.328], [4.004, 9.209, 10.546], [9.753, 10.49, 5.796], [1.272, 7.04, 8.024], [3.123, 8.511, 11.706], [5.799, 8.831, 5.869], [5.195, 10.027, 11.182], [2.869, 7.014, 5.842], [0.572, 9.356, 15.141], [7.788, 0.97, 8.919], [6.238, 1.427, 8.708], [0.658, 9.84, 6.292], [7.941, 4.297, 10.236], [2.009, 0.063, 5.737], [9.707, 6.011, 9.51], [0.725, 9.852, 7.901], [8.249, 0.171, 10.245], [4.471, 11.033, 16.581], [3.978, 0.544, 7.525], [3.627, 3.347, 6.15], [9.41, 4.885, 10.699], [1.427, 1.876, 8.99], [5.976, 8.555, 7.462], [4.214, 4.76, 5.551], [7.401, 4.099, 7.661], [7.66, 3.453, 14.217], [9.063, 9.125, 12.061], [4.142, 2.017, 9.874], [3.728, 4.681, 13.158], [0.415, 7.104, 9.441], [7.945, 1.898, 14.394], [4.432, 3.696, 12.003], [1.409, 0.218, 9.238], [9.239, 5.563, 12.108], [4.566, 9.791, 5.386], [4.319, 6.324, 6.046], [7.617, 1.023, 13.111], [9.942, 8.441, 9.645], [7.355, 5.414, 21.918], [9.942, 3.661, 23.017], [4.692, 10.663, 23.009], [3.001, 5.294, 17.799], [9.944, 10.661, 23.014], [8.796, 1.914, 23.442], [5.946, 7.162, 21.434], [3.224, 7.163, 21.629], [2.108, 5.414, 21.921], [6.049, 7.209, 19.239], [4.508, 6.44, 18.288], [0.692, 3.584, 19.359], [9.942, 7.16, 23.016], [5.986, 5.417, 23.393], [6.89, 7.716, 17.472], [1.914, 5.387, 19.677], [0.736, 8.916, 23.383], [3.369, 6.024, 12.286], [4.866, 8.968, 19.24], [2.109, 8.914, 21.913], [7.674, 3.942, 17.386], [8.794, 5.414, 23.445], [6.19, 9.64, 14.994], [0.735, 5.409, 23.39], [6.853, 10.423, 17.518], [9.659, 2.402, 19.21], [10.836, 11.004, 15.998], [1.444, 3.745, 15.422], [1.869, 10.64, 17.659], [7.358, 8.909, 21.914], [1.861, 8.92, 19.732], [3.221, 3.666, 21.633], [1.774, 1.829, 19.726], [2.396, 5.416, 15.92], [3.744, 8.001, 15.866], [0.697, 3.656, 21.435], [8.028, 3.636, 19.23], [8.476, 7.16, 21.623], [7.26, 5.781, 15.625], [5.943, 3.672, 21.433], [7.359, 1.914, 21.915], [3.221, 10.665, 21.621], [0.629, 10.538, 19.312], [5.985, 1.915, 23.382], [5.877, 10.767, 19.37], [3.21, 1.867, 17.594], [8.795, 8.907, 23.442], [9.839, 5.087, 18.905], [8.471, 3.666, 21.628], [3.545, 8.918, 23.44], [7.111, 1.904, 19.786], [4.692, 3.665, 23.019], [4.243, 3.634, 17.161], [2.106, 1.914, 21.915], [7.295, 8.95, 19.787], [3.545, 1.912, 23.44], [9.772, 10.496, 17.659], [0.694, 10.665, 21.429], [5.986, 8.914, 23.386], [8.452, 8.986, 18.128], [8.978, 5.576, 16.619], [3.545, 5.417, 23.45], [4.694, 7.164, 23.019], [10.912, 7.108, 19.242], [5.944, 10.66, 21.426], [7.117, 7.629, 13.454], [7.177, 5.496, 19.78], [4.328, 1.353, 19.102], [0.701, 7.159, 21.436], [1.742, 7.151, 17.724], [0.735, 1.909, 23.389], [8.468, 10.661, 21.632], [2.365, 3.976, 13.636], [6.999, 5.144, 12.977], [1.89, 1.823, 15.716], [1.636, 7.471, 15.335], [10.142, 4.118, 15.923], [9.479, 7.291, 17.761], [9.335, 7.308, 13.373], [1.784, 3.524, 17.656], [3.281, 8.844, 17.845], [8.444, 7.874, 8.125], [1.196, 7.323, 13.133], [6.673, 1.642, 15.545], [0.044, 3.694, 10.604], [6.139, 3.893, 15.791], [9.879, 8.888, 19.615], [6.77, 9.678, 12.708], [5.852, 7.441, 15.342], [9.992, 6.667, 15.267]]}, "notes_on_the_results": {"known_limit": "Where our DFT code holds a lanthanide's 4f shell in the core, it uses pslibrary's PAW files with an added f projector. That projector was set by agreement with VASP, so a repeat in VASP isn't wholly independent. "}, "run_times": ["melt and quench of 2 cells with the learned potential PET-MAD, 64 runs (162 atoms): 2,286 to 7,151 s each on 4 vCPUs (AMD EPYC, Intel Xeon).", "r²SCAN relaxation in our DFT code, 127 runs (162 atoms): 120 to 1,140 s each on 16 vCPUs (AMD EPYC, Intel Xeon).", "HSE06 single point in our DFT code, 4 runs (162 atoms): 818 to 1,476 s each on 16 vCPUs (Intel Xeon)."]}